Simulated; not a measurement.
{"formula": "Na3Tl3SnI8", "space_group": "R-3m", "property": "relaxed structure and formation energy", "method": {"name": "r²SCAN+rVV10", "program": "our DFT code"}, "notes": ["A learned potential took the relaxation's first steps, and DFT finished it. No distortion of lower symmetry was looked for, except any that an order of spins or orbitals brings, so the crystal may be unstable against one.", "The values with spin–orbit coupling rest on a further run, with no atom moved. All the others leave it out. In our tests on six compounds, our DFT code and VASP differed by 0.01 eV per atom on average in the coupling's effect on the formation energy.", "The hull is built from a list of measured and predicted phases of these elements, in the same method. Most of those were relaxed by a learned potential and then loosely by DFT, which in a few left the potential's cell as it was.", "Without spin–orbit coupling, which lowers free atoms of Tl, Pb, Bi and Po, the cohesive energy is too high.", "A label such as I1 counts that element's sites, in the structure's order.", "The formation energy is relative to bcc Na, hcp Tl, grey Sn and solid I₂.", "Our list of phases has no other structure of this formula, so none was compared.", "Without spin–orbit coupling, the gap in r²SCAN+rVV10 of a halide of Tl or Pb is typically about 10% too narrow.", "With spin–orbit coupling a gap in r²SCAN+rVV10 is usually too narrow, so it needn't be nearer the real one than the gap without."], "values": {"formation_energy_eV_per_atom": -0.963, "energy_above_hull_meV_per_atom": 26, "cohesive_energy_eV_per_atom": 2.67, "band_gap_eV": 2.87, "gap_is_direct": false, "least_direct_gap_eV": 2.93, "density_g_per_cm3": 5.12, "volume_Å3_per_atom": 39.23, "magnetic_order": "none", "formation_energy_with_spin_orbit_eV_per_atom": -0.919, "band_gap_with_spin_orbit_eV": 2.67, "least_direct_gap_with_spin_orbit_eV": 2.72, "dimensions_of_bonding": 3, "is_polar": false, "nearest_neighbours_Å": {"Na–I": 3.2, "Sn–I": 3.21, "Tl–I": 3.47}, "neighbours": {"Na": "6 I at 3.20 Å [NaI₆ octahedron]", "Tl": "6 I at 3.47 Å [TlI₆ octahedron, angles 83 to 97°]", "Sn": "6 I at 3.21 Å [SnI₆ octahedron]", "I1": "3 Na at 3.20 Å and 3 Tl at 3.47 Å", "I2": "2 Na at 3.20 Å, 1 Sn at 3.21 Å and 2 Tl at 3.47 Å"}, "lowest_mixture_of_other_formulas": [{"formula": "Tl4SnI6", "space_group": "Pbam", "share_of_atoms": 0.489, "formation_energy_eV_per_atom": -0.679, "structure_is_from": "the Materials Project"}, {"formula": "NaI", "space_group": "Fm-3m", "share_of_atoms": 0.4, "formation_energy_eV_per_atom": -1.472, "structure_is_from": "the Materials Project"}, {"formula": "TlSnI3", "space_group": "Cmcm", "share_of_atoms": 0.111, "formation_energy_eV_per_atom": -0.613, "structure_is_from": "the Materials Project"}], "energy_above_that_mixture_meV_per_atom": 26}, "structure": {"cell": {"a": 9.217, "c": 23.994}, "sites": [["Na", "9d", 0.5, 0, 0.5], ["Tl", "9e", 0.5, 0, 0], ["Sn", "3b", 0, 0, 0.5], ["I", "6c", 0, 0, 0.2407], ["I", "18h", 0.1673, 0.8327, 0.5742]], "relaxed_in": "r²SCAN+rVV10", "before_relaxation": {"source": "a calculated one from the Alexandria database", "space_group": "R-3m", "cell": {"a": 9.458, "c": 24.359}, "sites": [["Na", "9d", 0.5, 0, 0.5], ["Tl", "9e", 0.5, 0, 0], ["Sn", "3b", 0, 0, 0.5], ["I", "6c", 0, 0, 0.2412], ["I", "18h", 0.1645, 0.8355, 0.5732]]}}, "notes_on_the_results": {"notes": ["Through its 6 I, Na shares edges with 4 Na, 4 Tl and 2 Sn, and corners with 6 Tl. Through its 6 I, Tl shares edges with 4 Na, 4 Tl and 2 Sn, and corners with 6 Na. Through its 6 I, Sn shares edges with 6 Na and 6 Tl.", "No moments survive from a start with parallel spins.", "The band gap is indirect, from a point near k = (0.36, 0.36, 0) to the zone-boundary point k = (0.5, 0, 0.5). At their nearest, the two edges' k-points lie 0.28 Å⁻¹ apart. The least direct gap lies at the zone-boundary point k = (0.5, 0, 0.5). Here k is in the reciprocal axes of the conventional cell."], "on_the_method": {"known_error": "On compounds with a large volume per atom in our tests, it missed measured formation enthalpies by 0.06 eV per atom and volumes by 1.7% on average. Its competing phases and elements may have used any of our builds. Put on one zero, their energies agreed within 0.13 meV per atom in nine of ten, but about one magnetic run in fifty ended in another state."}}, "run_times": {"relaxation_and_ground_state": ["The learned potential PET-MAD, first guess at the structure, which DFT may not use (15 atoms): 14 s on 4 vCPUs (Intel Xeon).", "Our DFT code, r²SCAN+rVV10 single point, 2 runs (15 atoms, 16 k-points): 8 s and 25 s (spin-polarised) on 4 vCPUs (Intel Xeon).", "Our DFT code, r²SCAN+rVV10 relaxation (15 atoms, 16 k-points, 6 steps): 39 s on 4 vCPUs (Intel Xeon).", "Our DFT code, r²SCAN+rVV10 relaxation (15 atoms, 4×4×4 k-mesh, 2 steps): 13 s on 16 vCPUs (Intel Xeon).", "Our DFT code, r²SCAN+rVV10 single point with band energies, 2 runs (15 atoms, 16 k-points): 9 s (bands at 30 k-points) and 12 s (bands at 35 k-points) on 16 vCPUs (Intel Xeon).", "Our DFT code, r²SCAN+rVV10+SOC single point with band energies, 2 runs (15 atoms, 16 k-points): 19 s (bands at 8 k-points) and 39 s (with a search for the band edges over many further k-points) on 16 vCPUs (Intel Xeon).", "Together these used 30 vCPU-minutes."]}}